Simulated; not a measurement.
{"formula": "Tm2O2Se", "space_group": "P-3m1", "property": "electric field gradients and quadrupole couplings", "method": {"name": "r²SCAN", "program": "our DFT code", "known_error": "In our tests on 74 crystals, 83 quadrupole couplings of various elements lay typically 10% from the measured ones, and within 25% four times in five, though small ones can be far off."}, "notes": ["The gradients are for atoms at rest. Vzz is the tensor's principal value of largest size. A coupling is the size of eQVzz/h, for the isotope's tabulated quadrupole moment Q (Stone, IAEA, INDC(NDS)-0833, 2021).", "Any hyperfine field from the 4f moments of Tm is left out.", "The remaining notes are on the crystal's structure and ground state.", "Tm is calculated as trivalent, with its 4f electrons held in the core, so their moment and levels are left out. Its PAW file is pslibrary's, regenerated with an added f projector that was set by agreement with VASP.", "Tm's empty 4f level may really lie below the conduction band, and narrow the gap.", "The gap in r²SCAN is usually too narrow, unless a real 4f level lies inside it."], "structure": {"cell": {"a": 3.754, "c": 6.691}, "sites": [["Tm", "2d", "1/3", "2/3", 0.2923], ["O", "2d", "1/3", "2/3", 0.6252], ["Se", "1a", 0, 0, 0]], "relaxed_in": "r²SCAN", "starting_structure": "a calculated one from the Materials Project"}, "values": {"sites": {"Tm": {"Vzz_1e21_V_per_m2": null}, "O": {"Vzz_1e21_V_per_m2": -2.02, "asymmetry": 0.0, "Vzz_axis": "along c (towards a neighbouring Tm)", "isotope": "17O", "quadrupole_coupling_size_MHz": 1.25, "highest_NQR_line_MHz": 0.375}, "Se": {"Vzz_1e21_V_per_m2": 7.09, "asymmetry": 0.0}}}, "ground_state": {"method": "r²SCAN", "program": "our DFT code", "energy_above_hull_meV_per_atom": 0, "magnetic_order_without_4f_moments": "none"}, "notes_on_the_results": {"notes": ["In 10²¹ V/m², Vzz comes out as +0.18 (asymmetry 0.00) at Tm. That isn't given as a value, since the 4f electrons are frozen as a round shell, which leaves out their own gradient.", "By Löwdin's projections, O's p orbital along the axis of Vzz holds 1.68 electrons, and the two across it 1.65 each on average. These counts move charge from anions to cations, so they compare only between sites with like neighbours, and to about 0.03 electron. In our tests an imbalance of under 0.2 electron followed the gradient poorly."]}, "run_times": {"this_property": ["Our DFT code, r²SCAN single point with electric field gradients (5 atoms, 576 k-points): 5 s on 4 vCPUs (Intel Xeon).", "Our DFT code, r²SCAN single point (5 atoms, 576 k-points): 8 s on 4 vCPUs (Intel Xeon).", "Together these used 52 vCPU-seconds."]}}